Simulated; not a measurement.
{"formula": "RhAuSn4", "space_group": "P4/mmm", "property": "electric field gradients and quadrupole couplings", "method": {"name": "r²SCAN", "program": "dft", "known_error": "These runs use's own PAW data, which differ from the ground state's."}, "notes": ["The gradients are for atoms at rest. Vzz is the tensor's principal value of largest size. A coupling is the size of eQVzz/h, for the isotope's tabulated quadrupole moment Q (Stone, IAEA, INDC(NDS)-0833, 2021).", "Spin–orbit coupling is left out, which can move the gradients at and beside Au and Sn. In our tests it moved some heavy elements' by next to nothing, and Bi's in Bi₂Se₃ by over half.", "The remaining notes are on the crystal's structure and ground state.", "r²SCAN puts grey tin, the reference for Sn, about 0.1 eV per atom too far below white tin, the metal (against the real difference in Mehl et al., arXiv:2010.07168). So a metal's formation energy can be about 0.1 eV too high for each Sn atom, as our fit to measured intermetallics also finds, with a wide scatter. That changes its energy above the hull only where elemental Sn is a competing phase."], "caution": "Some of these results are doubtful; see the notes after them.", "values": {"sites": {"Rh": {"Vzz_1e21_V_per_m2": -0.17, "asymmetry": 0.0}, "Au": {"Vzz_1e21_V_per_m2": -1.22, "asymmetry": 0.0, "Vzz_axis": "along c", "isotope": "197Au", "quadrupole_coupling_size_MHz": 16.1, "highest_NQR_line_MHz": 8.05}, "Sn": {"Vzz_1e21_V_per_m2": -10.5, "asymmetry": 0.95}}}, "structure": {"cell": {"a": 4.589, "c": 6.568}, "sites": [["Rh", "1a", 0, 0, 0], ["Au", "1d", 0.5, 0.5, 0.5], ["Sn", "4i", 0, 0.5, 0.2372]], "relaxed_in": "r²SCAN", "starting_structure": "a calculated one from the Alexandria database"}, "ground_state": {"method": "r²SCAN", "program": "dft", "energy_above_hull_meV_per_atom": 24, "magnetic_order": "none"}, "notes_on_the_results": {"notes": ["By Löwdin's projections in the DFT code, Au's d orbitals hold 9.58 electrons, and dxy + dx²−y² − (dxz + dyz)/2 − dz² is +0.02, with z along the axis of Vzz. These counts move charge from anions to cations, so they compare only between sites with like neighbours, and to about 0.03 electron. A positive imbalance makes Vzz more positive, but uneven p orbitals, which aren't counted, often outweigh it.", "The gradient at Au is less sure than the known error says. Those of linear gold(I) were 11 to 38% too small, and those of square-planar gold(III) up to 1.9 mm/s off, most of all where the measured one is near zero.", "At Rh and Sn, a coarser mesh of k-points may change the gradient by up to a quarter, or by 0.04 × 10²¹ V/m² where it is small.", "Where the asymmetry is near 1, Vzz's sign and axis say little."]}, "run_times": {"this_property": ["r²SCAN single point with electric field gradients (6 atoms, 2,916 k-points): 45 s on 4 vCPUs (Intel Xeon).", "r²SCAN single point with electric field gradients on a coarser k-mesh as a check (6 atoms, 1,372 k-points): 29 s on 4 vCPUs (Intel Xeon).", "r²SCAN single point (6 atoms, 640 k-points): 20 s on 4 vCPUs (AMD EPYC).", "Together these used 6.3 vCPU-minutes."]}}